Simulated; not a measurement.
{"formula": "LuB2C", "space_group": "Pbam", "property": "plasma frequency and Fermi velocity", "method": {"name": "r²SCAN", "program": "The DFT code and BoltzTraP2 26.3.1", "known_error": "In our tests on 28 metals, its plasma frequencies missed the measured ones by 13% in the median and were mostly too high, most of all in the magnets Fe and FeSn, at 1.7 and 2.6 times the measured."}, "notes": ["BoltzTraP2 interpolated the bands from 549 irreducible k-points. The sums over the Fermi surface are at 300 K, without spin–orbit coupling. The plasma frequency is Drude's, unscreened. All electrons are taken to have one mean free path λ, which isn't calculated. Correlations that make electrons heavier are left out."], "structure": {"cell": {"a": 6.664, "b": 6.769, "c": 3.576}, "sites": [["Lu", "4g", 0.1889, 0.193, 0], ["B", "4h", 0.0963, 0.9071, 0.5], ["B", "4h", 0.1531, 0.4674, 0.5], ["C", "4h", 0.041, 0.6782, 0.5]], "relaxed_in": "r²SCAN", "starting_structure": "a calculated one from the Materials Project"}, "values": {"plasma_frequency_eV": 4.12, "rms_fermi_velocity_1e5_m_per_s": 5.92, "resistivity_times_mean_free_path_1e-16_ohm_m2": 18.6, "lowest_plasma_frequency_eV": 3.39, "highest_plasma_frequency_eV": 4.96, "resistivity_times_mean_free_path_along_best_axis_1e-16_ohm_m2": 13.0, "resistivity_times_mean_free_path_along_worst_axis_1e-16_ohm_m2": 28.9}, "ground_state": {"method": "r²SCAN", "program": "dft", "energy_above_hull_meV_per_atom": 0, "magnetic_order": "none"}, "notes_on_the_results": {"notes": ["The plasma frequency is 4.96 eV along c, 3.85 along a and 3.39 along b, with a root mean square of 4.12. On their own k-mesh, these sums have 0.19 states per eV and atom at the Fermi level.", "The resistivity times λ is 13.0 × 10⁻¹⁶ Ω m² along c, 20.3 along a and 28.9 along b, with a harmonic mean of 18.6."]}, "run_times": {"this_property": ["r²SCAN single point with band energies, 5 runs (16 atoms, 270 k-points): from 9 s (bands at 90 k-points) to 20 s (bands at 549 k-points) on 16 vCPUs (AMD EPYC), summing to 83 s.", "BoltzTraP2, band interpolation and Boltzmann transport, 3 runs (16 atoms): from 6 s (4 bands, 90 irreducible k-points) to 6 s (5 bands, 549 irreducible k-points) on 4 vCPUs (AMD EPYC), summing to 18 s.", "Together these used 23 vCPU-minutes."]}}